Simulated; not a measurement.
{"formula": "Y3ScO6", "space_group": "Ia-3", "property": "point defect", "of": {"defect": "interstitial H"}, "method": {"name": "DD-RSH-CAM supercell at one k-point, with the atoms held where r²SCAN left them after a search in PBEsol, and corrected for its size", "program": "VASP 6.6.1, with our DFT code for the band gap and the permittivities, and pydefect 0.10.1 for the correction", "known_error": "Hydrogen's levels were 0.13 eV from measured ones on average in eight semiconductors, though in wide gaps it came out deep where a shallow state is also seen."}, "notes": ["Charges from +1 to −1 were calculated, in a supercell of 80 atoms whose images lie 10.4 Å apart. There, at one mean-value k-point, away from Γ, VASP relaxed ten defect structures with PBEsol, and then, with r²SCAN, the best at each charge that the defect held. A relaxation stops, often at its first step in the second functional, once it is predicted to gain under 4 meV more in the first or 8 meV in the second, and that gain is counted. One that runs out of steps may have up to 50 meV left. The size correction (after Kumagai and Oba) uses a static permittivity of 14.5.", "Only its likeliest places were calculated, so a lower one may have been missed. Only the nearest neighbours are listed, so longer bonds may be left out.", "In our tests on nine oxides of Zn, Cd or main-group metals, DD-RSH-CAM's gap was always wider than the measured one, by 0.7 eV on average. So this gap may be too wide, and levels may lie nearer one edge or both than is given.", "The remaining notes are on the crystal's structure and ground state.", "The gap in r²SCAN is typically 20 to 30% too narrow, by our tests."], "caution": "Some of these results are doubtful; see the notes after them.", "structure": {"cell": {"a": 10.421}, "sites": [["Y", "24d", 0.2856, 0, 0.25], ["Sc", "8a", 0, 0, 0], ["O", "48e", 0.0921, 0.1357, 0.6277]], "relaxed_in": "r²SCAN", "starting_structure": "an ordered model of a disordered alloy, made by putting other elements into a structure from the Materials Project or the Crystallography Open Database and relaxing it with the learned potential PET-OMat"}, "values": {"host_band_gap_eV": 6.72, "stable_charges": null, "transition_levels": [{"charges": "+1/-1", "above_valence_band_eV": null, "below_conduction_band_eV": null}]}, "ground_state": {"method": "r²SCAN", "program": "our DFT code", "energy_above_hull_meV_per_atom": 29, "magnetic_order": "none"}, "notes_on_the_results": {"notes": ["VASP then ran DD-RSH-CAM on two of the defect's structures and on the perfect cell, with the atoms held. Those are the states that were stable in r²SCAN or might become so, and the hybrid hasn't tested any other charge. The valence-band top is the perfect cell's highest level, moved by r²SCAN's step from its k-point to the true top, and the gap of 6.7 eV is DD-RSH-CAM's by our DFT code. DD-RSH-CAM's share of exact exchange falls from 100% at short range to 26% at long range, which is the inverse of the crystal's electronic permittivity, and is half way between at 0.3 Å.", "As the Fermi level rises through the gap, the defect's charge seems to go from +1 to −1. (+1/−1) isn't settled: at a charge of 0, the search for a trapped electron found only one that has at most a quarter of its orbital on any one atom, and whose depth this method can't give. Such a carrier can still be a small polaron that one atom shares with its neighbours. By r²SCAN or r²SCAN+rVV10, with the self-interaction taken out, most that we examined had over two thirds of their orbital on seven atoms. Whatever that state's energy, the charges +1 and −1 cross 4.59 eV above the valence-band top and 2.14 eV below the conduction-band bottom, so the donor level is at least that deep. The charge of −1 may not be stable at all, since the state at a charge of 0 may lie lower.", "Counting from the valence-band top, the study from r²SCAN's energies, in HSE06's gap of 5.4 eV, has (+1/−1) unsettled at 3.43 eV.", "At a charge of +1, it has 1 O at 1.01 Å. At a charge of −1, it has 3 Y at 2.13 to 2.18 Å and 3 O at 2.39 to 2.44 Å.", "The remaining notes are on the crystal's structure and ground state.", "The crystal lies 29 meV per atom above another structure of this formula, one built by analogy with a form of Ho₃ScO₆, in space group R-3."]}, "run_times": {"this_property": ["Our DFT code, r²SCAN DFPT permittivity and Born charges with their ground state (40 atoms, 3×3×3 k-mesh, further k-points of its own for the field's response): 36 s on 16 vCPUs (AMD EPYC).", "Our DFT code, RPA@r²SCAN dielectric matrix at one q-point with its ground state (40 atoms, 1 k-point, 2,361 empty bands, 100 eV screening cutoff): 55 s on 16 vCPUs (AMD EPYC).", "Our DFT code, DD-RSH-CAM single point (40 atoms, 2×2×2 k-mesh): 84 s on 16 vCPUs (AMD EPYC).", "Our DFT code, DD-RSH-CAM's screened stand-in single point with band energies (40 atoms, 2×2×2 k-mesh, bands at 1 k-point): 2.3 min on 16 vCPUs (AMD EPYC).", "Our DFT code, r²SCAN single point (40 atoms, 3×3×3 k-mesh): 14 s on 4 vCPUs (Intel Xeon).", "Our DFT code, HSE06 single point with band energies (40 atoms, 2×2×2 k-mesh, bands at 1 k-point): 62 s on 16 vCPUs (AMD EPYC).", "Our DFT code, r²SCAN single point with band energies (40 atoms, 32 k-points, bands at 4 k-points): 19 s on 4 vCPUs (Intel Xeon).", "Our DFT code, r²SCAN DFPT Γ-point phonons, permittivity and Born charges with their ground state (40 atoms, 3×3×3 k-mesh, further k-points of its own for the field's response): 97 s on 16 vCPUs (AMD EPYC).", "pydefect, finite-size charge corrections, 20 runs: 2 to 8 s each on 4 vCPUs, summing to 63 s.", "Its runs, timed or not, include those on the perfect crystal, and the semilocal search for the defect's structures."]}}